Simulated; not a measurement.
{"formula": "Y4SiAs2S", "space_group": "P2/m", "property": "Bader charges", "method": {"name": "r²SCAN, with Bader's analysis of the density", "program": "our DFT code", "known_error": "In our tests on over 100 crystals, our DFT code's and VASP's mean charges of an element differed by 0.01 e in the median, and by about 0.3 e at most, in perchlorates, where our DFT code's match a calculation with all the electrons."}, "notes": ["Sites are numbered by element in the order of the structure's list, and are given only where an element's atoms differ by 0.05 e or more.", "A Bader charge is not an oxidation state: in a salt it's usually smaller, and in an alloy it also counts how the atoms share the space.", "Our own script averages the atoms' charges, and gives any maximum of the density on a bond between two like atoms of a non-metal or metalloid to those atoms.", "Electrons between the atoms, as in an electride, count as an atom's unless the density has a maximum there."], "structure": {"cell": {"a": 7.065, "b": 4.076, "c": 7.074, "beta": 109.31}, "sites": [["Y", "2m", 0.2497, 0, 0.7545], ["Y", "2n", 0.2475, 0.5, 0.2484], ["Si", "1a", 0, 0, 0], ["As", "1e", 0.5, 0.5, 0], ["As", "1g", 0.5, 0, 0.5], ["S", "1f", 0, 0.5, 0.5]], "relaxed_in": "r²SCAN", "starting_structure": "a calculated one from the Alexandria database"}, "values": {"mean_charges_e": {"Y": 1.79, "Si": -1.98, "As": -1.83, "S": -1.53}, "charges_of_unlike_sites_e": {"Y1": 1.83, "Y2": 1.76}, "mean_basin_volumes_Å3": {"Y": 15.7, "Si": 33.8, "As": 33.2, "S": 29.4}}, "ground_state": {"method": "r²SCAN", "program": "our DFT code", "energy_above_hull_meV_per_atom": 35, "magnetic_order": "none"}, "run_times": {"this_property": ["Our DFT code, r²SCAN single point with Bader charges (8 atoms, 432 k-points): 11 s on 16 vCPUs (AMD EPYC)."]}}